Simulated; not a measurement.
{"formula": "Co2Zn", "space_group": "I4/mmm", "property": "plasma frequency and Fermi velocity", "method": {"name": "r²SCAN", "program": "The DFT code and BoltzTraP2 26.3.1", "known_error": "In our tests on 28 metals, its plasma frequencies missed the measured ones by 13% in the median and were mostly too high, most of all in the magnets Fe and FeSn, at 1.7 and 2.6 times the measured."}, "notes": ["BoltzTraP2 interpolated the bands from 525 irreducible k-points. The sums over the Fermi surface are at 300 K, without spin–orbit coupling. The plasma frequency is Drude's, unscreened. All electrons are taken to have one mean free path λ, which isn't calculated. Correlations that make electrons heavier are left out.", "These are the figures of the magnetic order that is given, and can change much with that order.", "The remaining notes are on the crystal's structure and ground state.", "r²SCAN puts the magnetic metals Cr, Fe and Co too low in energy beside many of their compounds, so one that has been made can seem unstable, most of all where that element is among its competing phases.", "r²SCAN can give a metal moments that are too large, or that the real one lacks, and can choose the wrong order."], "caution": "The crystal's structure or ground state is in some doubt; see the notes after the results.", "structure": {"cell": {"a": 2.857, "c": 8.615}, "sites": [["Co", "4e", 0, 0, 0.3201], ["Zn", "2a", 0, 0, 0]], "relaxed_in": "r²SCAN", "starting_structure": "a calculated one from the Alexandria database"}, "values": {"plasma_frequency_eV": 7.01, "rms_fermi_velocity_1e5_m_per_s": 5.31, "resistivity_times_mean_free_path_1e-16_ohm_m2": 7.63, "lowest_plasma_frequency_eV": 6.85, "highest_plasma_frequency_eV": 7.09, "resistivity_times_mean_free_path_along_best_axis_1e-16_ohm_m2": 6.69, "resistivity_times_mean_free_path_along_worst_axis_1e-16_ohm_m2": 10.6, "spin_polarisation_of_current_percent": 74}, "ground_state": {"method": "r²SCAN", "program": "dft", "energy_above_hull_meV_per_atom": 58, "magnetic_order": "ferromagnetic"}, "notes_on_the_results": {"notes": ["The plasma frequency is 7.09 eV in the ab plane and 6.85 along c, with a root mean square of 7.01.", "The resistivity times λ is 6.69 × 10⁻¹⁶ Ω m² in the ab plane and 10.6 along c, with a harmonic mean of 7.63.", "The mean plasma frequency is 6.54 eV for the majority spin and 2.54 eV for the minority spin, which add in squares. In these sums the two spins have 0.14 and 0.65 states per eV and atom, with root-mean-square velocities of 11.9 and 2.12 × 10⁵ m/s. With one relaxation time, the current's spin polarisation is 74%, in favour of the majority spin.", "The remaining notes are on the crystal's structure and ground state.", "The crystal's relaxation moved far from the starting structure.", "The crystal's relaxation began in space group Immm with 3 atoms in the primitive cell, and ended within 0.03 Å of the higher symmetry of space group I4/mmm.", "Another structure of this formula, one from Alexandria in space group I4/mmm too, with much the same sites but 2% smaller in volume, lies 8 meV per atom below the crystal."]}, "run_times": {"this_property": ["r²SCAN single point with band energies, 2 runs (3 atoms, 6,561 k-points, spin-polarised): 28 s (bands at 187 k-points) and 43 s (bands at 320 k-points) on 4 vCPUs (Intel Xeon).", "r²SCAN single point with band energies (3 atoms, 6,561 k-points, bands at 525 k-points, spin-polarised): 11 s on 16 vCPUs (Intel Xeon).", "BoltzTraP2, band interpolation and Boltzmann transport, 2 runs (3 atoms, 8 bands): 17 s (187 irreducible k-points) and 21 s (525 irreducible k-points) on 4 vCPUs (Intel Xeon).", "Together these used 10 vCPU-minutes."]}}